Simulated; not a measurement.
{"formula": "ScAsO4", "space_group": "I4_1/amd", "property": "point defect", "of": {"defect": "As vacancy"}, "method": {"name": "r²SCAN supercell at one k-point, searched from several starting structures in PBEsol, corrected for its size, and set against HSE06's band edges", "program": "VASP 6.6.1, with our DFT code for the band edges and the permittivity, and pydefect 0.10.1 for the correction", "known_error": "This sort of defect wasn't checked systematically, but donors' levels deeper than 0.1 eV were 0.4 eV from measured ones on average, and anion vacancies' 0.6 eV; formation energies were 0.5 eV off for Schottky and Frenkel pairs, nearly all in halides, and a like calculation of neutral oxygen vacancies was 0.8 eV off."}, "notes": ["Charges from +3 to −5 were calculated, in a supercell of 72 atoms whose images lie 9.5 Å apart. There, at one mean-value k-point, away from Γ, VASP relaxed 69 defect structures with PBEsol, and then, with r²SCAN, the best at each charge that the defect held. A relaxation stops, often at its first step in the second functional, once it is predicted to gain under 4 meV more in the first or 8 meV in the second, and that gain is counted. One that runs out of steps may have up to 50 meV left. The size correction (after Kumagai and Oba) uses a static permittivity of 11.9 to 14.4 by axis.", "The remaining notes are on the crystal's structure and ground state.", "The gap in r²SCAN is typically 20 to 30% too narrow, by our tests."], "caution": "Some of these results are doubtful; see the notes after them.", "values": {"host_band_gap_eV": 6.0, "stable_charges": null, "transition_levels": [{"charges": "-3/-5", "above_valence_band_eV": null, "below_conduction_band_eV": null}], "formation_energy_with_fermi_level_at_valence_band_top_eV": {"+2": 1.91, "+1": 3.91, "0": 6.53, "-1": 9.45, "-3": null, "-5": 22.54}, "formation_energy_with_fermi_level_in_mid_gap_eV": null, "growth_for_these_energies": {"favours_the_defect": "most", "chemical_potentials_from_elements_at_0_K_eV": {"As": -2.43}, "in_equilibrium_with": ["O₂ gas at 1000 K and 1 bar", "solid Sc₂O₃ from the Materials Project"]}, "opposite_growth": {"chemical_potentials_from_elements_at_0_K_eV": {"As": -0.14}, "in_equilibrium_with": ["solid Sc₃As₅O₁₂ (structure by analogy)"], "adds_to_formation_energy_eV": 2.29}}, "structure": {"origin_choice": 2, "cell": {"a": 6.725, "c": 6.119}, "sites": [["Sc", "4a", 0, 0.75, 0.125], ["As", "4b", 0, 0.25, 0.375], ["O", "16h", 0, 0.0631, 0.1918]], "relaxed_in": "r²SCAN", "starting_structure": "a calculated one from the Materials Project"}, "ground_state": {"method": "r²SCAN", "program": "our DFT code", "energy_above_hull_meV_per_atom": 0, "magnetic_order": "none"}, "notes_on_the_results": {"notes": ["Aligned by the mean electrostatic potential, HSE06's valence-band top lies 0.81 eV below r²SCAN's, and its conduction-band bottom 0.51 eV above r²SCAN's, whose gap is 4.69 eV with the supercell's settings. Unless it is said below, a deep level stays put while those edges move, so its depth changes by that edge's shift.", "The level (−3/−5) isn't given: a further hole may well be held like the one before it, but this method can't show how deeply.", "At a charge of −5, one As atom nearby moves 1.8 Å, to lie between two empty sites, and then has 6 O at 1.81 to 1.86 Å. At a charge of −1, one O atom nearby moves 1.7 Å, into the empty site, and then has 2 O at 1.40 to 1.51 Å. At a charge of 0, with one unpaired electron and 90% of the atoms' spin on three O, one O atom nearby moves 1.7 Å, into the empty site, and then has 2 O at 1.35 to 1.39 Å. At a charge of +1, with two unpaired electrons and 95% of the atoms' spin on four O, its 4 nearest O (at first 1.68 Å away) move about 0.3 Å inwards, and 4 atoms have between them formed 2 O–O bonds of 1.33 Å. At a charge of +2, with one unpaired electron and 95% of the atoms' spin on four O, one O atom nearby moves 1.5 Å, into the empty site, and then has 1 O at 1.29 Å, while one other O atom moves 1.5 Å, and 4 atoms have between them formed 2 O–O bonds of 1.29 Å.", "The following capture's numbers are only for information, and aren't settled, since it isn't known whether both of its states are stable. At a charge of 0 the defect can capture an electron from the conduction-band bottom, which frees 3.08 eV. The atoms then move, by 2.9 amu^½ Å in mass-weighted distance, and give 1.22 eV to phonons, so the emission peaks at 1.85 eV. Of that relaxation, 0.40 eV is the correction for the cell's size, mostly for the ions' polarisation beyond it. The motion and its forces are only those within the cell. By the forces that set off that motion, the phonons' mean energy is 78 meV, and so the Huang–Rhys factor is 16. That makes the band 0.73 eV wide at half its height in the cold, and 0.77 eV at 300 K. The two states' parabolas cross 0.70 eV up, which is the classical barrier to capture without light. Any error in HSE06's gap passes into these energies.", "At a charge of +3 and +1 at least one starting structure didn't settle, or rearranged the whole cell, and is left out. At a charge of −3 or above, the vacancy's holes can bond the anions around it in many ways. So further starting structures brought those anions together, or moved one towards the empty site. The most promising new structures, if any, were also relaxed in r²SCAN, and count where it finds them clearly lower. A still lower one isn't ruled out. At a charge of −5 the correction for the cell's size is 4.1 eV. It takes the charge as a point, and hasn't been tested here at so high a charge, so what rests on that state is less sure than usual.", "These further numbers aren't settled. A state at a charge of −3 isn't counted, since this method can't put a further, loosely held hole on the same footing as the trapped first one. If it is counted, then by r²SCAN's own states, at +3, +2, +1, 0, −1, −2, −3, −4 and −5, without the trapped one, the metastable (−3/−4) lies 2.55 eV above the valence-band top, and (−1/−5) lies 2.73 eV below the conduction-band bottom.", "Whether a charge more positive than −3 is stable isn't known, since that turns on an energy that this method can't give.", "These numbers aren't settled, and are only for information. The charges that came out stable are +3, +2, +1, 0, −1 and −5. With the Fermi level at the valence-band top, the formation energy came out at 1.05 eV at a charge of +3, 12.82 eV at −2 and 19.10 eV or less at −3. A bound isn't a run's energy, but that of the next charge with a weakly bound carrier added. Counted from the valence-band top, the runs put the level (+3/+2) at 0.86 eV, the level (+2/+1) at 2.00 eV, the level (+1/0) at 2.62 eV, the level (0/−1) at 2.92 eV and the level (−1/−5) at 3.27 eV. In mid-gap the formation energy came out at 6.45 eV.", "With the Fermi level at the valence-band top, the formation energy is 19.35 eV at a charge of −4. By these runs that charge is never stable.", "O₂ is taken as no richer than at 1000 K and 1 bar, and all else is at 0 K. With the Fermi level less than 1.49 eV below the conduction-band bottom its energy is below zero, so it would form until it had pushed the Fermi level back.", "The size correction reaches 4.1 eV, so the energy at a charge of −5 is less sure. Each charge's spin was chosen at a k-point that splits degenerate levels, and in PBEsol unless another came close there, so a higher one may be the true one. Only the nearest neighbours are listed, so longer bonds may be left out. HSE06 often makes so wide a gap too narrow, by a few tenths of an eV or, in the widest, by over 2 eV, so levels may lie further from one edge or both than is given, and one just inside the true gap may be missed. The edges' error also passes into the formation energies of charged states, and of those with a shallow or localised carrier."]}, "run_times": {"this_property": ["Our DFT code, r²SCAN single point (12 atoms, 4×4×4 k-mesh): 9 s on 4 vCPUs (Intel Xeon Platinum 8488C).", "Our DFT code, HSE06 single point with band energies (12 atoms, 32 k-points, bands at 1 k-point): 15 s on 16 vCPUs (AMD EPYC).", "Our DFT code, r²SCAN single point with band energies (12 atoms, 5×5×5 k-mesh, bands at 4 k-points): 7 s on 4 vCPUs (AMD EPYC).", "Our DFT code, r²SCAN DFPT Γ-point phonons, permittivity and Born charges with their ground state (12 atoms, 4×4×4 k-mesh, further k-points of its own for the field's response): 42 s on 4 vCPUs (Intel Xeon 6975P-C).", "pydefect, finite-size charge corrections, 89 runs: 1 to 5 s each on 4 vCPUs, summing to 4.2 min.", "Its runs, timed or not, include those on the perfect crystal, and any on an element, but not those behind its hull of competing phases."]}}